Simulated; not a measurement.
{"formula": "Y4Al4O11", "space_group": "P1", "property": "elastic stiffness", "method": {"name": "r²SCAN, from the stresses under strains of about 1% with the atoms relaxed, at 0 K", "program": "dft", "known_error": "In our tests of r²SCAN on semiconductors and insulators without moments, the bulk modulus was typically 6% from the measured one (167 crystals), and the shear modulus 4%, mostly too high (57)."}, "notes": ["The constants are the independent ones, in Voigt's notation, with x along a and y in the plane of a and b.", "The first three moduli are a polycrystal's, as Hill's means of Reuss's and Voigt's bounds, and they give the sound speeds and the Debye temperature. The hydrostatic bulk modulus is a single crystal's, in the limit of zero pressure. The minimum conductivity is Cahill's estimate of what vibrations alone would carry in the same solid fully disordered, at high temperature, and isn't the crystal's.", "An elastically stable crystal can still have unstable vibrations.", "The remaining notes are on the crystal's structure and ground state.", "The gap in r²SCAN is typically 20 to 30% too narrow, by our tests."], "values": {"bulk_modulus_GPa": 186, "shear_modulus_GPa": 114, "young_modulus_GPa": 283, "poisson_ratio": 0.25, "elastically_stable": true, "elastic_constants_GPa": {"C11": 349, "C12": 115, "C13": 137, "C22": 263, "C23": 122, "C33": 342, "C44": 158, "C55": 138, "C66": 95.5, "C14": 2.0, "C15": -3.5, "C16": 9.1, "C24": 2.8, "C25": -0.1, "C26": 13.4, "C34": 2.9, "C35": -1.2, "C36": 6.5, "C45": 9.5, "C46": 0.3, "C56": 2.3}, "density_g_per_cm3": 5.23, "hydrostatic_bulk_modulus_GPa": 184, "bulk_modulus_bounds_GPa": [184, 189], "shear_modulus_bounds_GPa": [110, 117], "universal_anisotropy_index": 0.33, "bulk_over_shear_modulus": 1.64, "young_moduli_along_x_y_z_GPa": [274, 204, 262], "linear_compressibilities_along_x_y_z_per_TPa": [1.49, 2.52, 1.45], "longitudinal_sound_speed_km_per_s": 8.03, "transverse_sound_speed_km_per_s": 4.66, "mean_sound_speed_km_per_s": 5.17, "debye_temperature_K": 699, "minimum_lattice_thermal_conductivity_W_per_m_K": 2.0}, "structure": {"cell": {"a": 5.183, "b": 5.309, "c": 7.375, "alpha": 89.96, "beta": 89.92, "gamma": 89.84}, "sites": [["Y", "1a", 0, 0, 0], ["Y", "1a", 0.0222, 0.1017, 0.5], ["Y", "1a", 0.4956, 0.6001, 0.5039], ["Y", "1a", 0.5221, 0.4998, 0.0019], ["Al", "1a", 0.0102, 0.5513, 0.2509], ["Al", "1a", 0.0111, 0.5493, 0.7503], ["Al", "1a", 0.5112, 0.0492, 0.751], ["Al", "1a", 0.5113, 0.0505, 0.2516], ["O", "1a", 0.0941, 0.5709, 0.0002], ["O", "1a", 0.2194, 0.8424, 0.294], ["O", "1a", 0.2186, 0.8432, 0.707], ["O", "1a", 0.3032, 0.3432, 0.2966], ["O", "1a", 0.4267, 0.0738, 0], ["O", "1a", 0.5908, 0.0321, 0.5018], ["O", "1a", 0.7177, 0.7579, 0.7944], ["O", "1a", 0.7194, 0.7603, 0.2058], ["O", "1a", 0.8018, 0.2588, 0.7934], ["O", "1a", 0.8037, 0.2583, 0.2066], ["O", "1a", 0.9266, 0.531, 0.5004]], "relaxed_in": "r²SCAN", "starting_structure": "a calculated one from the Open Quantum Materials Database"}, "ground_state": {"method": "r²SCAN", "program": "dft", "energy_above_hull_meV_per_atom": 82, "magnetic_order": "none"}, "run_times": {"this_property": ["r²SCAN relaxation in a fixed cell for the elastic constants, 6 runs (19 atoms, 96 k-points): from 27 s to 42 s (both of those: 5 steps) on 16 vCPUs (Intel Xeon), summing to 3.4 min.", "r²SCAN relaxation in a fixed cell for the elastic constants, 4 runs (19 atoms, 96 k-points): from 4 s (4 steps) to 4 s (5 steps) on one H100 GPU, summing to 15 s.", "r²SCAN relaxation in a fixed cell for the elastic constants, 3 runs (19 atoms, 96 k-points): from 17 s (1 step) to 84 s (4 steps) on 4 vCPUs, summing to 3.0 min.", "Together these used 67 vCPU-minutes and 15 s of an H100."]}}